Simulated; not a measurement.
{"formula": "Sr2ScAlO5", "space_group": "Ima2", "property": "Seebeck coefficient against doping and temperature", "of": {"carriers": "electrons"}, "method": {"name": "Boltzmann equation at a constant relaxation time, on HSE06's bands with spin–orbit coupling, as our own script fitted them to its levels and r²SCAN's", "program": "The DFT code and BoltzTraP2 26.3.1", "known_error": "In our only tests with gaps over 1 eV in r²SCAN, on three oxides and TiCoSb, whose gaps reach 2.2 eV, it fell short of all 14 measured coefficients, typically by a third."}, "notes": ["BoltzTraP2 interpolated the bands from 132 k-points that symmetry leaves distinct, and misses further points near the edges by about 2 meV.", "Each mass is that of one parabolic band with as many electrons and the same conductivity or Seebeck coefficient.", "The values without an axis are for grains of all orientations side by side.", "While one sign of carrier conducts, the coefficient depends on how the relaxation time changes with energy, and not on its length. The second set of values has scattering in proportion to the density of states, which in doped crystals missed measurements by more, nearly always falling short, and sometimes had the wrong sign.", "The highest power factor is sought among the dopings of 10¹⁷ to 10²¹ per cm³ that give the coefficient the carriers' own sign, and leave the Fermi level within 0.5 eV of the gap.", "Doping only moves the Fermi level in the static crystal's bands, which is crude at 10²¹ per cm³. Phonon drag and polarons are left out, and whether the crystal can be so doped or so heated isn't calculated.", "The remaining notes are on the crystal's structure and ground state.", "The gap in r²SCAN is typically 20 to 30% too narrow, by our tests."], "caution": "Some of these results are doubtful; see the notes after them.", "values": {"net_doping_per_cm3": [1e+18, 1e+19, 1e+20, 1e+21], "seebeck_coefficient_microvolt_per_K": {"300 K": [-407, -216, -72, null], "600 K": [-500, -304, -129, null], "900 K": [-554, -357, -172, null]}, "seebeck_coefficient_with_scattering_by_density_of_states_microvolt_per_K": {"300 K": [-354, -169, -45, null], "600 K": [-447, -253, -88, null], "900 K": [-498, -302, -122, null]}, "seebeck_coefficient_by_axis_microvolt_per_K": {"a": {"300 K": [-405, -215, -72, null], "600 K": [-499, -303, -128, null], "900 K": [-552, -355, -170, null]}, "b": {"300 K": [-408, -217, -72, null], "600 K": [-500, -305, -130, null], "900 K": [-556, -359, -175, null]}, "c": {"300 K": [-408, -218, -72, null], "600 K": [-500, -305, -129, null], "900 K": [-554, -357, -171, null]}}, "conductivity_over_relaxation_time_1e18_per_ohm_m_s": {"300 K": [0.053, 0.53, 4.9, null], "600 K": [0.051, 0.5, 4.8, null], "900 K": [0.048, 0.48, 4.6, null]}, "conductivity_over_relaxation_time_by_axis_1e18_per_ohm_m_s": {"a": {"300 K": [0.064, 0.63, 5.8, null], "600 K": [0.06, 0.59, 5.6, null], "900 K": [0.056, 0.56, 5.3, null]}, "b": {"300 K": [0.049, 0.48, 4.5, null], "600 K": [0.046, 0.46, 4.4, null], "900 K": [0.044, 0.44, 4.2, null]}, "c": {"300 K": [0.048, 0.48, 4.5, null], "600 K": [0.046, 0.46, 4.4, null], "900 K": [0.043, 0.43, 4.1, null]}}, "fermi_level_above_the_conduction_band_bottom_eV": {"300 K": [-0.06, 0.01, 0.14, null], "600 K": [-0.17, -0.05, 0.12, null], "900 K": [-0.31, -0.12, 0.1, null]}, "conductivity_mass_in_electron_masses": {"300 K": [0.53, 0.53, 0.57, null], "600 K": [0.56, 0.56, 0.59, null], "900 K": [0.59, 0.59, 0.62, null]}, "seebeck_mass_in_electron_masses": {"300 K": [0.51, 0.51, 0.54, null], "600 K": [0.52, 0.53, 0.53, null], "900 K": [0.53, 0.53, 0.54, null]}, "highest_power_factor_over_relaxation_time_1e10_W_per_m_K2_s": {"300 K": 3.0, "600 K": 8.0, "900 K": 14}, "doping_at_that_power_factor_per_cm3": {"300 K": 4e+19, "600 K": 9e+19, "900 K": 1e+20}, "seebeck_coefficient_at_that_power_factor_microvolt_per_K": {"300 K": -127, "600 K": -139, "900 K": -145}, "gap_of_these_bands_eV": 4.91}, "structure": {"cell": {"a": 14.793, "b": 5.899, "c": 5.667}, "sites": [["Sr", "8c", 0.1147, 0.0177, 0], ["Sc", "4a", 0, 0, 0.4964], ["Al", "4b", 0.25, 0.5741, 0.0169], ["O", "4b", 0.25, 0.6981, 0.3066], ["O", "8c", 0.0132, 0.7478, 0.248], ["O", "8c", 0.1475, 0.0692, 0.4848]], "relaxed_in": "r²SCAN", "starting_structure": "a guess, made by putting other elements into another crystal's structure, and relaxing or resizing it with learned potentials"}, "ground_state": {"method": "r²SCAN", "program": "dft", "energy_above_hull_meV_per_atom": 0, "magnetic_order": "none"}, "notes_on_the_results": {"notes": ["The bands are r²SCAN's, corrected by a fit to HSE06's own levels at 36 k-points. Near the edges the fit misses a point that is left out of it by about 7 meV, on average.", "The bands have a gap of 4.91 eV, against a gap of 3.88 eV in r²SCAN with spin–orbit coupling.", "Within 0.3 eV of their bottom, the conduction bands have minima at Γ (one valley).", "A null Seebeck coefficient at one doping is where the Fermi level would lie over 0.5 eV beyond the gap, which wasn't calculated."]}, "run_times": {"this_property": ["r²SCAN+SOC single point with band energies, 5 runs (18 atoms, 32 k-points): from 10 s (bands at 4 k-points) to 62 s (bands at 78 k-points) on 16 vCPUs, summing to 2.4 min.", "Gaussian-process model of a hybrid's correction to the bands, 3 runs: 2 to 3 s each on 4 vCPUs (AMD EPYC), summing to 7 s.", "HSE06+SOC single point with band energies, 2 runs (18 atoms, 16 k-points, light settings): 1.9 min (bands at 12 k-points) and 2.8 min (bands at 18 k-points) on 16 vCPUs (AMD EPYC).", "BoltzTraP2, band interpolation and Boltzmann transport (18 atoms, 22 bands, 132 irreducible k-points): 10 s on 4 vCPUs (AMD EPYC).", "BoltzTraP2, band interpolation and search for valleys (18 atoms, 22 bands, 132 irreducible k-points): 4 s on 4 vCPUs (AMD EPYC).", "Together these used 1.9 vCPU-hours."]}}